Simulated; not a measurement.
{"formula": "CsK2MnBr5", "space_group": "I4/mcm", "property": "orbital make-up of the electronic states", "method": {"name": "r²SCAN+U+rVV10 (U = 1.7 eV on Mn), with Löwdin's projections of the states", "program": "our DFT code", "known_error": "In our tests on eleven compounds of Cr to Ni, VASP's U, which acts on other orbitals than our DFT code's, gave the d states 1 to 9 points more of the valence edge, in one made the lowest empty state another band's, and moved the d states' centre up by up to 0.4 eV and the anion's p down by up to 0.6 in the five where those were compared, while another choice of orbitals often changes a share by 10 to 60% of itself."}, "notes": ["Our DFT code projects the states on free atoms' orbitals, made orthogonal by Löwdin's method, and our own script averages over energy, so counts and shares are approximate.", "A shell's centre is the mean energy of the middle 80% of its filled states, over all its element's atoms, and its marks are the means around their 10% and 90% points. Its count includes its share of the bonds, so a formally empty shell has one too.", "Energies are from the valence-band top, and states are counted down to −12 eV, or −17 for Cs 5p, K 3p and Br 4p. A shell may have gaps between its marks, so its centre is a mean and needn't be a level. Weight in a distant band can pull a mark far out, and the centre too.", "The U lowers the filled states of the shell that it acts on and raises the empty ones, so these figures depend on its size.", "The shares of the highest filled and the lowest empty state are means over any states that are degenerate with them. Those within 0.3 eV can differ, since a flatter band nearby can outweigh that state.", "The rest of the states lies in shells that aren't named, such as most elements' outer s, or in no orbital, as between the atoms. At the lowest empty state it is so large that the named shells are a poor description. Most metals' empty p shells aren't projected on, so their neighbours' counts and shares take in part of that weight.", "The empty d shell of Cs isn't projected on, so the other atoms' shares take in part of that weight.", "These states are calculated without spin–orbit coupling, which would split Br 4p and Cs 5p.", "The remaining notes are on the crystal's structure and ground state.", "In our tests on five chlorides and bromides, the gap in r²SCAN with a U was up to 1.5 eV too narrow.", "r²SCAN+U+rVV10 can choose the wrong magnetic order, or give one to a crystal that really has none."], "values": {"filled_shells": {"Cs 5p": {"electrons_per_atom": 6.0, "centre_eV": -6.78, "lower_mark_eV": -6.8, "upper_mark_eV": -6.7}, "K 3p": {"electrons_per_atom": 6.0, "centre_eV": -12.35, "lower_mark_eV": -12.5, "upper_mark_eV": -12.2}, "Mn 3d": {"electrons_per_atom": 5.2, "centre_eV": -3.16, "lower_mark_eV": -3.9, "upper_mark_eV": -0.9}, "Br 4p": {"electrons_per_atom": 5.7, "centre_eV": -1.51, "lower_mark_eV": -3.1, "upper_mark_eV": -0.2}}, "shares_within_0.3_eV_of_the_valence_band_top_percent": {"Br 4p": 95, "Mn 3d": 3, "the rest": 2}, "shares_within_0.3_eV_of_the_conduction_band_bottom_percent": {"Mn 3d": 83, "Br 4p": 5, "the rest": 12}, "shares_of_the_highest_filled_state_percent": {"Br 4p": 99, "the rest": 1}, "shares_of_the_lowest_empty_state_percent": {"Mn 3d": 33, "Br 4p": 3, "the rest": 64}}, "structure": {"cell": {"a": 8.958, "c": 15.024}, "sites": [["Cs", "4a", 0, 0, 0.25], ["K", "8h", 0.1578, 0.6578, 0], ["Mn", "4b", 0, 0.5, 0.25], ["Br", "4c", 0, 0, 0], ["Br", "16l", 0.1508, 0.6508, 0.3567]], "relaxed_in": "r²SCAN+U+rVV10 (U = 1.7 eV on Mn)", "starting_structure": "a calculated one from the Alexandria database"}, "ground_state": {"method": "r²SCAN+U+rVV10", "program": "our DFT code", "energy_above_hull_meV_per_atom": 23, "magnetic_order": "antiferromagnetic"}, "notes_on_the_results": {"notes": ["The highest energy at which Cs 5p holds most of the states is −6.60 eV, and the next band begins 2.70 eV above that. The highest energy at which K 3p holds most of the states is −12.00 eV, and the next band begins 5.15 eV above that."]}, "run_times": {"this_property": ["Our DFT code, r²SCAN+U+rVV10 single point with density of states (18 atoms, 4×4×4 k-mesh, 8×8×8 k-mesh for the density of states, spin-polarised): 3.9 min on 16 vCPUs (Intel Xeon)."]}}